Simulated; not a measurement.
{"formula": "YPtF7", "space_group": "P2_1/c", "property": "electric field gradients and quadrupole couplings", "method": {"name": "r²SCAN", "program": "dft", "known_error": "In our tests on 74 crystals, 83 quadrupole couplings of various elements lay typically 10% from the measured ones, and within 25% four times in five, though small ones can be far off."}, "notes": ["The gradients are for atoms at rest. Vzz is the tensor's principal value of largest size. A site's number counts its element's sites in the structure's order.", "Spin–orbit coupling is left out, which can move the gradients at and beside Pt. In our tests it moved some heavy elements' by next to nothing, and Bi's in Bi₂Se₃ by over half.", "The remaining notes are on the crystal's structure and ground state.", "In our tests on compounds of Rh, Ir, Pd, Pt or Au with oxygen or a halogen, the gap in r²SCAN was typically 30 to 50% narrower than HSE06's, which may itself be too wide.", "With spin–orbit coupling a gap in r²SCAN is usually too narrow, so it needn't be nearer the real one than the gap without."], "caution": "The crystal's structure or ground state is in some doubt; see the notes after the results.", "values": {"sites": {"Y": {"Vzz_1e21_V_per_m2": -5.25, "asymmetry": 0.21}, "Pt": {"Vzz_1e21_V_per_m2": null}, "F1": {"Vzz_1e21_V_per_m2": 22.7, "asymmetry": 0.13, "Vzz_axis": "towards a neighbouring Pt"}, "F2": {"Vzz_1e21_V_per_m2": 5.31, "asymmetry": 0.48, "Vzz_axis": "at 17° to its shortest bond (to Y)"}, "F3": {"Vzz_1e21_V_per_m2": 21.6, "asymmetry": 0.03, "Vzz_axis": "towards a neighbouring Pt"}, "F4": {"Vzz_1e21_V_per_m2": 21.6, "asymmetry": 0.06, "Vzz_axis": "towards a neighbouring Pt"}, "F5": {"Vzz_1e21_V_per_m2": 22.6, "asymmetry": 0.1, "Vzz_axis": "towards a neighbouring Pt"}, "F6": {"Vzz_1e21_V_per_m2": 23.4, "asymmetry": 0.09, "Vzz_axis": "towards a neighbouring Pt"}, "F7": {"Vzz_1e21_V_per_m2": 22.8, "asymmetry": 0.03, "Vzz_axis": "towards a neighbouring Pt"}}}, "structure": {"cell": {"a": 8.784, "b": 5.442, "c": 11.871, "beta": 117.69}, "sites": [["Y", "4e", 0.1865, 0.2386, 0.264], ["Pt", "4e", 0.2718, 0.7418, 0.0426], ["F", "4e", 0.0234, 0.7462, 0.95], ["F", "4e", 0.0341, 0.5949, 0.7315], ["F", "4e", 0.2557, 0.5556, 0.1759], ["F", "4e", 0.2749, 0.0626, 0.4582], ["F", "4e", 0.2764, 0.0383, 0.1342], ["F", "4e", 0.294, 0.5664, 0.4136], ["F", "4e", 0.4797, 0.2254, 0.3606]], "relaxed_in": "r²SCAN", "starting_structure": "a calculated one from the Materials Project"}, "ground_state": {"method": "r²SCAN", "program": "dft", "energy_above_hull_meV_per_atom": 0, "magnetic_order": "none"}, "notes_on_the_results": {"notes": ["In 10²¹ V/m², Vzz comes out as −1.62 (asymmetry 0.72) at Pt. That isn't given as a value, since it's what is left of large parts that cancel, on which our codes have disagreed.", "By Löwdin's projections, F1's p orbital along the axis of Vzz holds 1.64 electrons, and the two across it 1.96 each on average; F6's p orbital along the axis of Vzz holds 1.64 electrons, and the two across it 1.96 each on average; F7's p orbital along the axis of Vzz holds 1.65 electrons, and the two across it 1.96 each on average. These counts move charge from anions to cations, so they compare only between sites with like neighbours, and to about 0.03 electron. In our tests such counts followed large changes of a gradient, but not always those of about 10%.", "The remaining notes are on the crystal's structure and ground state.", "The ground state's band edges weren't searched for again with spin–orbit coupling, so its gap with that may be too wide."]}, "run_times": {"this_property": ["r²SCAN single point with electric field gradients (36 atoms, 80 k-points): 16 s on 16 vCPUs (AMD EPYC).", "r²SCAN single point (36 atoms, 80 k-points): 24 s on 16 vCPUs (AMD EPYC).", "Together these used 11 vCPU-minutes."]}}